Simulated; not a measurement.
{"formula": "VO(TeO3)", "space_group": "P2_1/c", "property": "band gap", "method": {"name": "HSE06, without phonons or spin–orbit coupling, but for the values that name the coupling", "program": "dft", "known_error": "In our tests on seven magnetic oxides of Ti or V, HSE06's gap was 0.9 to 2.2 eV wider than the measured one."}, "notes": ["The least direct gap is taken within one spin.", "HSE06's band edges were sought on its k-mesh, at points where the ground state's bands lie at or near their edges, and where its own levels pointed to a narrower gap. So a place that symmetry doesn't fix is usually taken from those bands, and is only rough.", "Excitations within a partly filled d shell can absorb light far below this gap.", "That is with the moments along c, and is only an estimate, since a magnet's band edges may be other states in the two methods.", "Coordinates of k are in the reciprocal axes of the conventional cell.", "The remaining notes are on the crystal's structure and ground state.", "r²SCAN+U can choose the wrong magnetic order, or give one to a crystal that really has none.", "A U can give moments to a compound with one d electron that really has none, as it does the metal SrVO₃, and VO₂, whose ions really pair."], "values": {"band_gap_eV": 2.61, "gap_type": "indirect", "valence_top_at": "Γ", "conduction_bottom_at": "near k = (0.5, 0.33, 0)", "least_direct_gap_eV": 2.73, "least_direct_gap_at": "Γ", "band_gap_with_spin_orbit_eV": 2.61, "sizes_of_the_largest_moments_within_atomic_spheres_μB": {"V": 0.75}}, "structure": {"cell": {"a": 5.114, "b": 4.944, "c": 12.675, "beta": 106}, "sites": [["V", "4e", 0.1182, 0.2237, 0.067], ["Te", "4e", 0.3223, 0.195, 0.3341], ["O", "4e", 0.0723, 0.0769, 0.2019], ["O", "4e", 0.126, 0.0491, 0.4304], ["O", "4e", 0.2391, 0.548, 0.5142], ["O", "4e", 0.4456, 0.1121, 0.6597]], "relaxed_in": "r²SCAN+U (U = 1 eV on V)", "starting_structure": "a calculated one from the Materials Project"}, "ground_state": {"method": "r²SCAN+U", "program": "dft", "energy_above_hull_meV_per_atom": 0, "band_gap_eV": 1.33, "band_gap_with_spin_orbit_eV": 1.32, "magnetic_order": "ferromagnetic"}, "notes_on_the_results": {"notes": ["Both edges belong to the majority spin.", "Spin–orbit coupling doesn't change the gap in r²SCAN+U on this structure, and so is taken not to change HSE06's.", "The remaining notes are on the crystal's structure and ground state.", "Another structure of this formula, a measured one (COD 1530411) in space group P2_1/c too but with its atoms arranged differently, lies 10 meV per atom above the crystal.", "The gap depends on the magnetic order: on the k-points of the final runs in r²SCAN+U, an order with opposed spins at +1.2 meV per V has a gap about 0.4 eV wider than the given order's."]}, "run_times": {"this_property": ["HSE06 single point with band energies (24 atoms, 24 k-points, bands at 3 k-points, spin-polarised): 78 s on 16 vCPUs (AMD EPYC)."]}}